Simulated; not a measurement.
{"formula": "Sc8P3OS4", "space_group": "R-3m", "property": "orbital make-up of the electronic states", "method": {"name": "r²SCAN, with Löwdin's projections of the states", "program": "our DFT code", "known_error": "In our tests on 61 crystals, our DFT code and VASP agreed within 0.05 eV on a centre and 1 point on a share nine times in ten, but another choice of orbitals often changes a share by 10 to 60% of itself, and typically moves a centre by 0.1 eV, or by 0.3 for an early metal's d and 0.7 for a metal's p."}, "notes": ["Our DFT code projects the states on free atoms' orbitals, made orthogonal by Löwdin's method, and our own script averages over energy, so counts and shares are approximate.", "A shell's centre is the mean energy of the middle 80% of its filled states, over all its element's atoms, and its marks are the means around their 10% and 90% points. Its count includes its share of the bonds, so a formally empty shell has one too.", "What a shell has below the lowest energy that is counted, as in the 2s bands of N, O and F, is left out, so its count can be short.", "Energies are from the Fermi level, and states are counted down to −12 eV. A shell may have gaps between its marks, so its centre is a mean and needn't be a level. Weight in a distant band can pull a mark far out, and the centre too.", "Densities of states are of both spins, and are converged to about 5%, except beside narrow peaks and in dips. Those at the Fermi level are averaged over about 0.1 eV, so beside a steep edge they take in its tail.", "The rest of the states lies in shells that aren't named, such as most elements' outer s, or in no orbital, as between the atoms. Most metals' empty p shells aren't projected on, so their neighbours' counts and shares take in part of that weight.", "The d shell of Sc is wide enough to take in part of the neighbours' states, so its weight in the filled states and at the Fermi level can be too high."], "structure": {"cell": {"a": 7.29, "c": 18.073}, "sites": [["Sc", "6c", 0, 0, 0.2469], ["Sc", "18h", 0.16, 0.84, 0.5765], ["P", "9d", 0.5, 0, 0.5], ["O", "3b", 0, 0, 0.5], ["S", "3a", 0, 0, 0], ["S", "9e", 0.5, 0, 0]], "relaxed_in": "r²SCAN", "starting_structure": "a calculated one from the Alexandria database"}, "values": {"filled_shells": {"Sc 3d": {"electrons_per_atom": 1.8, "centre_eV": -3.41, "lower_mark_eV": -7.1, "upper_mark_eV": -0.3}, "P 3p": {"electrons_per_atom": 4.0, "centre_eV": -3.75, "lower_mark_eV": -5.6, "upper_mark_eV": -2.7}, "O 2p": {"electrons_per_atom": 5.0, "centre_eV": -5.74, "lower_mark_eV": -6.5, "upper_mark_eV": -4.9}, "S 3p": {"electrons_per_atom": 4.8, "centre_eV": -5.27, "lower_mark_eV": -6.6, "upper_mark_eV": -3.7}}, "states_at_the_fermi_level_per_eV_per_atom": 0.38, "mean_states_per_eV_per_atom_in_ranges_from_the_fermi_level": {"−1.5 to 0 eV": 0.2, "−0.3 to 0 eV": 0.34, "0 to 0.3 eV": 0.45, "0 to 1.5 eV": 0.73}, "shares_at_the_fermi_level_percent": {"Sc 3d": 86, "S 3p": 4, "P 3p": 3, "O 2p": 1, "the rest": 6}, "states_at_the_fermi_level_per_eV_per_atom_of_its_element": {"Sc 3d": 0.65, "P 3p": 0.059, "O 2p": 0.047, "S 3p": 0.065}}, "ground_state": {"method": "r²SCAN", "program": "our DFT code", "energy_above_hull_meV_per_atom": 89, "magnetic_order": "none"}, "notes_on_the_results": {"notes": ["Within 1.5 eV of the Fermi level the density of states, per eV and atom and averaged over about 0.1 eV, is highest (1.24) at the upper end of that range. Within 1.5 eV of the Fermi level it is lowest (0.048) at the lower end of that range."]}, "run_times": {"this_property": ["Our DFT code, r²SCAN single point with density of states (16 atoms, 6×6×6 k-mesh, 11×11×11 k-mesh for the density of states): 25 s on 16 vCPUs (AMD EPYC)."]}}